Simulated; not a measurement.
{"formula": "Zr5Ge3", "space_group": "P6_3/mcm", "property": "relaxed structure and ground state", "method": {"name": "r²SCAN+D3", "program": "dft", "in_general": "The crystal is relaxed with density functional theory in a plane-wave PAW code, using r²SCAN+D3, with spin. That is r²SCAN, a meta-GGA functional, with the D3(BJ) correction for dispersion forces. DFT starts from a learned potential's guess (PET-MAD or PET-OMat) where that lies near the starting structure, and from the starting structure too where the guess goes far. A few collinear magnetic orders are tried wherever a moment survives, and the relaxation keeps the starting symmetry unless such an order lowers it. All this is at 0 K, for perfectly ordered crystals, without zero-point energy, spin–orbit coupling or a Hubbard U. D3 adds an attraction between pairs of atoms, whose strength goes by their elements and their numbers of neighbours. It is used with Becke–Johnson damping and without its three-body term. D4 has one, but its pair terms differ too, since they depend on charges and have other fitted numbers. In the binding between layers, chains or molecules, that difference outweighed the triples in about half of 38 crystals that we compared. For some elements the pairs' strength can change abruptly with the number of neighbours, which put steps of up to 75 meV per atom in the energies of their measured crystals as we scaled the cells. Such steps turned up with Cr, Mn, Fe, Co, Ni, Ge, Mo, Tc, Ru, Pd, In, Sn, W, Re, Tl and Pb, though seldom with some of them."}, "notes": ["The dispersion term of r²SCAN+D3 can change abruptly with an atom's number of neighbours. As we scaled measured crystals' cells, this put steps of up to 5 meV per atom in the energies of some with Ge. We didn't check this crystal or its elements' references for such a step. One could make its cell and energy wrong."], "values": {"volume_Å3_per_atom": 19.55, "density_g_per_cm3": 7.16, "formation_energy_eV_per_atom": -0.903, "band_gap_eV": 0.0, "magnetic_order": "none"}, "structure": {"cell": {"a": 8.043, "c": 5.584}, "sites": [["Zr", "4d", "1/3", "2/3", 0], ["Zr", "6g", 0.2536, 0, 0.25], ["Ge", "6g", 0.6121, 0, 0.25]], "relaxed_in": "r²SCAN+D3", "starting_structure": "a calculated one from the Materials Project", "before_relaxation": {"space_group": "P6_3/mcm", "cell": {"a": 8.077, "c": 5.62}, "sites": [["Zr", "4d", "1/3", "2/3", 0], ["Zr", "6g", 0.2541, 0, 0.25], ["Ge", "6g", 0.6119, 0, 0.25]]}}, "notes_on_the_results": {"notes": ["Relaxed Zr₅Ge₃: space group P6_3/mcm, 16 atoms in the primitive cell, 19.55 Å³ per atom, 7.16 g/cm³", "Neighbours: Zr1 has 8 Zr (2 at 2.79 and 6 at 3.36 Å) and 6 Ge at 2.86 Å. Zr2 has 5 Ge (2 at 2.74, 1 at 2.88 and 2 at 2.99 Å) and 10 Zr (4 at 3.36, 4 at 3.46 and 2 at 3.53 Å). Ge has 9 Zr at 2.74 to 2.99 Å. The shortest Ge–Ge distance is 3.32 Å.", "Formation energy: −0.903 eV per atom, from ω-Zr (space group P6/mmm; r²SCAN+D3 puts this form 16 meV per atom lower than hcp Zr) and Ge (space group Fd-3m).", "Magnetism: no moments. No lower state came from starting with parallel spins.", "Band gap (r²SCAN+D3): none, so it is a metal. The density of states at the Fermi level, averaged over about 0.1 eV, is 0.41 per eV per atom."]}, "run_times": {"this_calculation": ["r²SCAN+D3 single point, 5 runs (16 atoms): from 12 s (36 k-points, spin-polarised) to 23 s (175 k-points, spin-polarised, light settings) on 4 vCPUs (AMD EPYC), summing to 83 s.", "r²SCAN+D3 relaxation, 2 runs (16 atoms): 9 s (324 k-points, 3 steps) and 11 s (175 k-points, 5 steps) on 16 vCPUs.", "r²SCAN+D3 single point with band energies (16 atoms, 175 k-points, bands at 78 k-points): 10 s on 16 vCPUs (AMD EPYC).", "s-dftd3, D3 dispersion energies at several volumes (16 atoms): 1 s on 4 vCPUs (AMD EPYC).", "Together these used 14 vCPU-minutes."]}}